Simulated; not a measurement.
{"step": "SiH2F* → SiHF* + H*", "face": "MnP-type RhSi(011)", "about": "Part of a network of reactions for the thermal atomic layer deposition of RhSi on itself. The slab was cut from the crystal at rev-vdW-DF2's lattice (a = 5.570, b = 3.107, c = 6.393 Å), and is 7.0 Å thick, with its lowest 50% of atoms held and Si outermost. In rev-vdW-DF2 it had the lowest surface energy of 38 endings of 9 low-index faces that aren't polar, each in its smallest cell, at chemical potentials midway between those of the film's equilibria with its two neighbouring solids. In rev-vdW-DF2's tests of this slab with Cl, CO and an adatom, a finer k-mesh than the energies' moved an energy of adsorption by up to 0.02 eV (1.2%), and more held layers by 0.05 eV (3.8%), where the percentages are of those energies' mean size. The film is taken to be this form of the crystal, though it may grow in another, or be amorphous.", "method": "Plane-wave PAW DFT in our DFT code. rev-vdW-DF2 made the structures and vibrations, from starts that learned potentials proposed, and r²SCAN+rVV10, optB88-vdW and RPBE are single points on those structures. optB88-vdW is close kin to rev-vdW-DF2, so their agreement shows little, and RPBE has no dispersion, so it binds large fragments too weakly. A star marks what is adsorbed. Each fragment is alone in its cell on a clean face, where a film that grows is crowded and rough. Energies are electronic, with no zero-point energy unless they say so. The slab is Rh48Si48, with its lowest 48 atoms held, in a cell of 1.58 nm² by 22.5 Å, with a dipole correction. Its k-mesh is 2×2 shifted for structures and 2×2 shifted for energies, which are extrapolated from a Gaussian smearing of 0.2 eV. Each energy had a search for lower electronic states. rev-vdW-DF2's also tested for a magnet, and the other methods have spin only where it found one. Wavenumbers are with the slab held still, so by the reduced mass the stretch of a bond to one of its atoms is too low, by up to about half where that atom is much the lighter. Reactants and products are each at their lowest found, and apart, from runs that aren't among those timed here. Atoms count as bonded within 1.22 times the sum of their covalent radii plus 0.1 Å, and hollows of different stacking aren't told apart.", "search": "The learned potential PET-MAD began 18 scans and 40 guesses with the bonds half made, and refined the lowest, which it also tried at 24 other places. Another learned potential climbed from 32 copies of the lowest tops. DFT tried 4 of the lowest paths, and a lower one may exist. Moves between sites and conformers are taken to be faster than the step. One calculator jumped between all these structures, which is the likely cause of any warning on its trajectory's energy.", "known_errors": ["Against 15 barriers of small molecules on Ru, Rh, Ir and NiAl, derived from measurements (three are those of functionals that match molecular beams, one of them RPBE), the mean absolute error was 0.41 eV (46% of the mean size) in rev-vdW-DF2, 0.50 (55%) in r²SCAN+rVV10, 0.35 (39%) in optB88-vdW and 0.16 (18%) in RPBE. On average rev-vdW-DF2 put the 7 from the gas 0.56 eV (77%) too low, the 5 splittings on the surface 0.29 eV (31%) too low and the 3 recombinations 0.28 eV (22%) too high. In rev-vdW-DF2, 29 differences between them of over 0.2 eV (0.87 on average) were 58% off, and 86% had the right sign. So rev-vdW-DF2 missed our pass mark (0.2 eV and 25%, with differences under 50% off and 85% right in sign). RPBE met it. Trends between faces are barely tested. No measured case had a halogen, a precursor or a large ligand, or was on Mo or a silicide.", "A random 162 steps were searched again on PET-MAD alone, about three times as hard and from another seed. In rev-vdW-DF2 its top was over 0.1 eV lower (about 14% of a typical barrier) in 24, and that much higher in 11. Only 10 of the lower ones were converged saddles that lead to the products, and those were at most 0.5 eV lower.", "As a test of the program alone, VASP made r²SCAN+rVV10 single points on the same structures for 1099 steps of smaller fragments without spin. Its barriers differed from our DFT code's by a mean 0.004 eV (0.6% of their mean size), and by at most 0.03."], "outcome": "The top is a saddle that was converged on DFT's forces, with a negative curvature along its mode. DFT relaxations from its two sides gave the structures before and after it. Those could stop at 0.05 eV/Å, so either may be a shelf and no true minimum. The saddle's mode hardly changes the reacting Si–H distance, so it's mainly another motion, such as a turn, a slide or an approach to the slab.", "top_above_the_reactants_eV": {"rev-vdW-DF2": 0.17, "r²SCAN+rVV10": 0.15, "optB88-vdW": 0.18, "RPBE": 0.17, "range": "0.03 eV, 18% of their mean size (0.03 eV without RPBE)"}, "reaction_energy_eV": {"rev-vdW-DF2": -0.17, "r²SCAN+rVV10": -0.18, "optB88-vdW": -0.22, "RPBE": -0.18, "range": "0.05 eV, 27% of their mean size (0.05 eV without RPBE)", "signs": "agree"}, "rates": {"about": "By transition-state theory, at kT/h over the highest in free energy of the top and the two sides, with no tunnelling, diffusion or count of equivalent paths. Where two fragments meet, a constant is per site, and is to be multiplied by both coverages. The adsorbate's atoms vibrate harmonically on a rigid slab, with imaginary modes and those under 50 cm⁻¹ raised to that, which understates the entropy of what is loosely bound.", "°C": [200, 300, 400], "forward": {"rev-vdW-DF2_zero_point_change_to_the_top_eV": -0.05, "rev-vdW-DF2_prefactor_over_the_top_at_300_°C_per_s": "5.2e+12", "log10_rate_constant_per_s": {"rev-vdW-DF2": [11.3, 11.6, 11.8], "r²SCAN+rVV10": [11.6, 11.8, 12.0], "optB88-vdW": [11.3, 11.6, 11.8], "RPBE": [11.4, 11.7, 11.9], "range": [0.3, 0.2, 0.2], "range_without_RPBE": [0.3, 0.2, 0.2]}}, "backward": {"rev-vdW-DF2_zero_point_change_to_the_top_eV": -0.04, "rev-vdW-DF2_prefactor_over_the_top_at_300_°C_per_s": "3.9e+12", "log10_rate_constant_per_s": {"rev-vdW-DF2": [9.3, 9.9, 10.3], "r²SCAN+rVV10": [9.4, 10.0, 10.4], "optB88-vdW": [8.8, 9.5, 9.9], "RPBE": [9.3, 9.9, 10.3], "range": [0.6, 0.5, 0.5], "range_without_RPBE": [0.6, 0.5, 0.5]}}}, "in_rev-vdW-DF2": {"apart": {"SiH2F*": "Si to 2 Rh; H to 1 Rh", "SiHF*": "Si to 2 Rh", "H*": "H to 1 Si"}, "along_the_path": {"before": {"eV_against_the_top_on_the_structures_mesh": -0.17, "parting_Si2–H3_Å": 1.5, "bonded": "Si to 2 Rh; H to 1 Rh"}, "top": {"eV_against_the_top_on_the_structures_mesh": 0.0, "parting_Si2–H3_Å": 1.7, "bonded": "Si to 2 Rh and 1 Si; H to 1 Si"}, "after": {"eV_against_the_top_on_the_structures_mesh": -0.38, "parting_Si2–H3_Å": 3.01, "bonded": "Si to 2 Rh; H to 1 Si"}}, "at_the_top": {"bonds_to_the_slab_Å": {"Si2–Rh(s)": [2.3, 2.61], "Si2–Si(s)": [2.66], "H3–Si(s)": [1.73]}, "own_bonds_Å": {"F1–Si2": 1.61, "Si2–H3": 1.7, "Si2–H4": 1.52}, "bader_charge_e": 0.01, "bader_charges_e": {"F1": -0.86, "Si2": 2.12, "H3": -0.67, "H4": -0.59}, "work_function_eV": {"clean": 4.84, "with_it": 4.88}, "d_band_centre_of_the_bonded_atoms_when_clean_eV": -2.06, "largest_move_of_a_slab_atom_Å": 0.15, "wavenumbers_cm-1": "107i 89 106 195 245 302 682 741 829 1092 1327 1984", "structure_Å": "F1 0.00 0.00 2.55; Si2 -0.20 -1.05 1.33; H3 -1.75 -1.65 1.65; H4 0.47 -2.32 1.82; Rh(s) -0.57 -0.19 -0.77; Rh(s) 1.44 -2.11 -0.40; Si(s) -2.54 -1.39 0.13"}}, "run_times": ["a search for a fragment's poses with the learned potential PET-MAD (100 atoms): 240 s on 16 vCPUs (Intel Xeon).", "a search for a step's saddles with the learned potential PET-MAD (100 atoms): 872 s on 16 vCPUs (Intel Xeon).", "rev-vdW-DF2 search for a saddle and its ends in our DFT code, with the learned potential PET-MAD choosing the steps, 2 runs (100 atoms): 643 to 2,136 s each on 16 vCPUs (Intel Xeon).", "rev-vdW-DF2 relaxation of a slab in our DFT code (96 atoms): 34 s on 16 vCPUs (AMD EPYC).", "rev-vdW-DF2 single point on a slab in our DFT code, with a search for lower electronic states, 3 runs (96 to 100 atoms): 20 to 224 s each on 16 vCPUs (AMD EPYC).", "r²SCAN+rVV10 single point on a slab in our DFT code, with a search for lower electronic states, 2 runs (96 to 100 atoms): 98 to 118 s each on 16 vCPUs (AMD EPYC).", "optB88-vdW single point on a slab in our DFT code, with a search for lower electronic states, 2 runs (96 to 100 atoms): 31 to 34 s each on 16 vCPUs (AMD EPYC).", "RPBE single point on a slab in our DFT code, with a search for lower electronic states, 2 runs (96 to 100 atoms): 19 to 38 s each on 16 vCPUs (AMD EPYC, Intel Xeon).", "searches for saddles and their ends with a learned potential, and not DFT (100 atoms): 19 s on one shared H100.", "rev-vdW-DF2 force constants of an adsorbate by finite differences in our DFT code (100 atoms): 388 s on 16 vCPUs (AMD EPYC)."]}